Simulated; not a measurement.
{"formula": "BaGa2GeSe6", "space_group": "P1", "property": "refractive index and optical absorption", "method": {"name": "r²SCAN+rVV10 by independent particles, moved to HSE06's gap, without excitons, local fields, phonons or spin–orbit coupling", "program": "dft", "known_error": "In our tests on 54 crystals with direct gaps over 1.2 eV, it missed the refractive index measured below the gap by 3% on average, while Abbe numbers were about a quarter too high, and absorption near the edge was often only half the measured."}, "notes": ["The onsets share the error of HSE06's gap. In our tests on 150 semiconductors to which it gave 1 to 4 eV, HSE06 missed the measured gap by 0.3 eV on average, and was up to about 1 eV too narrow in ionic ones.", "Coordinates of k are in the reciprocal axes of the conventional cell.", "The remaining notes are on the crystal's structure and ground state.", "The gap in r²SCAN+rVV10 is typically 20 to 30% too narrow, by our tests."], "caution": "Some of these results are doubtful; see the notes after them.", "structure": {"cell": {"a": 6.482, "b": 6.543, "c": 6.621, "alpha": 99.33, "beta": 102.23, "gamma": 99.08}, "sites": [["Ba", "1a", 0, 0, 0], ["Ga", "1a", 0.5412, 0.394, 0.8313], ["Ga", "1a", 0.806, 0.5329, 0.4162], ["Ge", "1a", 0.389, 0.8206, 0.5576], ["Se", "1a", 0.1259, 0.5893, 0.2783], ["Se", "1a", 0.2496, 0.1347, 0.5843], ["Se", "1a", 0.4455, 0.7372, 0.8956], ["Se", "1a", 0.5755, 0.2554, 0.1467], ["Se", "1a", 0.7219, 0.881, 0.4672], ["Se", "1a", 0.8866, 0.4474, 0.7573]], "relaxed_in": "r²SCAN+rVV10", "starting_structure": "a calculated one from the Materials Project"}, "values": {"refractive_index_at_long_wavelengths": 2.58, "electronic_permittivity": 6.67, "refractive_index_at_589_nm": 2.79, "refractive_index_at_589_nm_by_polarisation": {"at 37° from b": 2.74, "at 27° from a": 2.75, "at 56° from c": 2.87}, "birefringence_at_long_wavelengths": 0.095, "birefringence_at_589_nm": 0.132, "abbe_number": 8.9, "onset_of_direct_absorption_at_1_per_μm_eV": 2.94, "onset_above_band_gap_eV": 0.16, "onset_of_direct_absorption_at_10_per_μm_eV": 3.11, "direct_absorption_at_589_nm_per_μm": 0, "efficiency_of_an_ideal_solar_cell_0.5_μm_thick_by_direct_absorption_percent": 5.1}, "ground_state": {"method": "r²SCAN+rVV10", "program": "dft", "energy_above_hull_meV_per_atom": 0, "magnetic_order": "none"}, "notes_on_the_results": {"notes": ["Every transition is moved up by 0.50 eV, which makes the least direct gap 2.88 eV, as in HSE06. The band gap in HSE06 is 2.78 eV, and without phonons nothing is absorbed between the two.", "The transition across r²SCAN+rVV10's least direct gap, at the zone-boundary point k = (0.5, 0, −0.5), is forbidden or nearly so: its Kane energy 2|p|²/m is under 0.01 eV. The first transition at that point whose mean Kane energy is 1 eV or more lies 1.82 eV higher.", "Some polarisation reaches 1 per μm at 2.90 eV, and at 3.02 eV all of them do, a spread of 0.11 eV. The first polarisation lies at 41° from b and the last at 30° from c, 90° apart.", "Up to 10 eV, the mean ε₂, smoothed, has a peak of 11 at 6.4 eV.", "Sunlight (AM1.5G) offers 3.2 mA/cm² above the band gap of 2.78 eV, of which a film 500 nm thick on a mirror, with no reflection at its front, absorbs 2.3 by direct transitions. With only the radiative loss of a perfect absorber with that gap, a film's efficiency would be 5.1%.", "Spin–orbit coupling, which is left out, narrows the band gap by 0.08 eV, and may move the onsets by as much."]}, "run_times": {"this_property": ["HSE06 single point with band energies (10 atoms, 48 k-points, bands at 7 k-points): 74 s on 16 vCPUs (AMD EPYC).", "r²SCAN+rVV10 single point with independent-particle optics, 2 runs (10 atoms, 75 k-points): 64 s (1 k-point for the optics, 24 empty bands) and 14 min (54 empty bands) on 4 vCPUs (AMD EPYC).", "Together these used 81 vCPU-minutes."]}}